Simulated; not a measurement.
{"formula": "Y2Ga2Al", "space_group": "C2/m", "property": "magnetic moments under pressure", "method": {"name": "r²SCAN, from cells of slightly less and more volume with the shape and atoms relaxed, at 0 K", "program": "dft", "known_error": "In our tests of r²SCAN on three strongly magnetic metals, the net moment's fall with pressure was within 12% of the measured one in two of them, but three times too small in YFe₂, and in 29 crystals whose d ln m/d ln V was 1 or more, another meta-GGA found no magnetic order in half, and typically differed by a factor of two in the rest."}, "caution": "The crystal's structure or ground state is in some doubt; see the notes after the results.", "structure": {"cell": {"a": 10.929, "b": 4.32, "c": 10.432, "beta": 118}, "sites": [["Y", "4i", 0.0054, 0, 0.1788], ["Y", "4i", 0.1839, 0, 0.602], ["Ga", "4i", 0.362, 0, 0.9349], ["Ga", "4i", 0.4781, 0, 0.6128], ["Al", "4i", 0.2839, 0, 0.1484]], "relaxed_in": "r²SCAN", "starting_structure": "a calculated one from the Alexandria database"}, "values": {"log_moment_slope_with_log_volume": -0.2, "hydrostatic_bulk_modulus_GPa": 77.7}, "ground_state": {"method": "r²SCAN", "program": "dft", "energy_above_hull_meV_per_atom": 14, "magnetic_order": "ferromagnetic"}, "notes_on_the_results": {"notes": ["With 2% less and more volume (steps of 0.02 in ln V), and the shape and atoms relaxed, in the same magnetic order, the pressure changes by +1.62 and −1.49 GPa, which is a bulk modulus of 77.7 GPa. Each 1% of volume changes a by 0.35%, b by 0.31% and c by 0.34%, and the angles too.", "The integral of the spin density's size, which is 0.16 μB per atom, changes by +0.43% when squeezed and by −0.37% when stretched, so d ln m/d ln V is −0.20. The net moment changes by +0.005 and −0.005 μB per formula unit.", "The remaining notes are on the crystal's structure and ground state.", "Another structure of this formula, one from Alexandria in space group P4/mbm, lies 11 meV per atom below the crystal.", "DFT often gives a metal weak moments that the real one lacks, so this one's may not be real."]}, "run_times": {"this_property": ["r²SCAN relaxation in a fixed cell, 7 runs (10 atoms, 480 k-points, spin-polarised): from 38 s (2 steps) to 2.9 min (4 steps) on 16 vCPUs, summing to 11 min."]}}